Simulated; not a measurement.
{"formula": "Sc6Pd5Cu", "space_group": "Immm", "property": "optical response and colour of a metal", "method": {"name": "r²SCAN", "program": "dft", "known_error": "In our tests on 21 metals, its reflectance near 633 nm missed the measured one by 4 percentage points in the median, but by 19 to 28 in copper, TiN and AuAl₂, and in an earlier test by 38 in VN."}, "notes": ["The spectrum is that of independent particles, without local fields or spin–orbit coupling. The free electrons' damping isn't calculated, but taken as 0.1 eV. The transitions between bands are smeared by 0.1 eV, and their lifetimes, which would smooth peaks and dips, are left out.", "A reflectance is a flat surface's at normal incidence, and the colour is that of its mirror reflection in daylight. They and ε are means over polarisations. The film is free-standing and has that mean ε, and the sunlight is AM1.5G. The sphere is far smaller than the wavelength, and a value for a range is a mean over photon energy. The dip is the lowest clear local minimum from 390 to 750 nm, and its place is only rough.", "The lowest plasmon is taken as the first energy at which ε₁ rises through zero with an ε₂ under 2, or under 5 if that zero is sharp. The strongest peak of energy loss can lie far higher. Over 8 eV ε₁ often grazes zero, so the plasmon can be many eV wide, and another zero could have counted. Its energy hasn't been tested against measurement."], "structure": {"cell": {"a": 4.64, "b": 6.588, "c": 13.921}, "sites": [["Sc", "4g", 0, 0.2518, 0], ["Sc", "8l", 0, 0.2491, 0.3345], ["Pd", "2b", 0, 0.5, 0.5], ["Pd", "4i", 0, 0, 0.1685], ["Pd", "4j", 0.5, 0, 0.3336], ["Cu", "2c", 0.5, 0.5, 0]], "relaxed_in": "r²SCAN", "starting_structure": "a calculated one from the Alexandria database"}, "values": {"unscreened_plasma_energy_of_free_electrons_eV": 5.65, "least_unscreened_plasma_energy_over_polarisations_eV": 5.3, "polarisation_of_plasmon_and_onset": "along a", "lowest_plasmon_eV": 10.99, "interband_onset_eV": null, "reflectance_percent": {"450 nm": 23, "550 nm": 40, "633 nm": 59, "650 nm": 61}, "permittivity_at_633_nm": {"ε1": -5.1, "ε2": 5.7}, "dip_in_reflectance": {"wavelength_nm": 440, "reflectance_percent": 22}, "interband_ε2": {"0.5 eV": 25, "0.75 eV": 11, "1 eV": 13, "1.25 eV": 12, "1.5 eV": 7.2, "2 eV": 5.2, "3 eV": 4.7, "5 eV": 13}, "plasmonic_quality_−ε1/ε2_at_633_nm": 0.9, "colour_CIELAB": {"L*": 71, "a*": 11, "b*": 25, "C*": 27}, "sunlight_absorbed_by_an_opaque_piece_percent": 37, "daylight_through_a_10_nm_film_percent": 59, "width_of_hyperbolic_range_eV": 0.0, "absorption_of_a_small_sphere_in_water_um2_per_um3": {"400 to 700 nm": 31, "700 to 1350 nm": 6.4}, "mean_interband_ε2_from_800_to_2500_nm": 12}, "ground_state": {"method": "r²SCAN", "program": "dft", "energy_above_hull_meV_per_atom": 1, "magnetic_order": "none"}, "notes_on_the_results": {"notes": ["The free electrons' plasma energy is 5.65 eV (6.0 along a, 5.7 along b and 5.3 along c). The plasmon is given for light polarised along a, where the crystal conducts best. That polarisation's ε₁ first rises through zero at 2.41 eV, but with an ε₂ of 4.9 that is too damped to count as a plasmon. With such a loss a zero counts only if its width is under a fifth of its energy, and this one's width is 1.17 eV. The lowest zero that is sharp, or has little loss, is the plasmon at 10.99 eV.", "Up to 8 eV, the mean ε₂ of the transitions between bands has local peaks of 15 at 1.1 eV and 16 at 4.7 eV. For light polarised along a, the ε₂ of the transitions between bands is already over 1 at 0.3 eV, the lowest energy that is looked at, so no onset is given. A clear window, in which it stays under 1 just above the plasmon, is looked for only where the plasmon lies under 5 eV.", "Between 0.5 and 5 eV, a small sphere of it in water absorbs with its most prominent peak at 2.18 eV, where its cross-section for each volume is 45 μm² per μm³ and ε is −2.5 + 4.7i. The sphere's plasmon needs ε₁ near −3.5 and a small ε₂."]}, "run_times": {"this_property": ["r²SCAN single point with independent-particle optics (12 atoms, 320 k-points, 160-point k-mesh for the optics, 208 bands, k·p interpolation between the k-points): 4.1 min on 4 vCPUs (AMD EPYC)."]}}